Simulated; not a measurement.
{"formula": "NbV2B", "space_group": "Cmcm", "property": "optical response and colour of a metal", "method": {"name": "r²SCAN", "program": "dft", "known_error": "In our tests on 21 metals, its reflectance near 633 nm missed the measured one by 4 percentage points in the median, but by 19 to 28 in copper, TiN and AuAl₂, and in an earlier test by 38 in VN."}, "notes": ["The spectrum is that of independent particles, without local fields or spin–orbit coupling. The free electrons' damping isn't calculated, but taken as 0.1 eV. The transitions between bands are smeared by 0.1 eV, and their lifetimes, which would smooth peaks and dips, are left out.", "A reflectance is a flat surface's at normal incidence, and the colour is that of its mirror reflection in daylight. They and ε are means over polarisations. The film is free-standing and has that mean ε, and the sunlight is AM1.5G. The sphere is far smaller than the wavelength, and a value for a range is a mean over photon energy.", "The lowest plasmon is taken as the first energy at which ε₁ rises through zero with an ε₂ under 2, or under 5 if that zero is sharp. The strongest peak of energy loss can lie far higher. Over 8 eV ε₁ often grazes zero, so the plasmon can be many eV wide, and another zero could have counted. Its energy hasn't been tested against measurement."], "values": {"unscreened_plasma_energy_of_free_electrons_eV": 3.53, "least_unscreened_plasma_energy_over_polarisations_eV": 2.64, "polarisation_of_plasmon_and_onset": "along a", "lowest_plasmon_eV": 21.43, "interband_onset_eV": null, "reflectance_percent": {"450 nm": 52, "550 nm": 54, "633 nm": 55, "650 nm": 55}, "permittivity_at_633_nm": {"ε1": 4.4, "ε2": 26}, "interband_ε2": {"0.5 eV": 84, "0.75 eV": 55, "1 eV": 40, "1.25 eV": 32, "1.5 eV": 30, "2 eV": 25, "3 eV": 22, "5 eV": 13}, "colour_CIELAB": {"L*": 78, "a*": 0, "b*": 2, "C*": 2}, "sunlight_absorbed_by_an_opaque_piece_percent": 42, "daylight_through_a_10_nm_film_percent": 18, "width_of_hyperbolic_range_eV": 0.0, "absorption_of_a_small_sphere_in_water_um2_per_um3": {"400 to 700 nm": 10, "700 to 1350 nm": 4.3}, "mean_interband_ε2_from_800_to_2500_nm": 45}, "structure": {"cell": {"a": 3.183, "b": 8.94, "c": 7.033}, "sites": [["Nb", "4c", 0, 0.048, 0.25], ["V", "8f", 0, 0.3475, 0.0548], ["B", "4c", 0, 0.7613, 0.25]], "relaxed_in": "r²SCAN", "starting_structure": "a calculated one from the Alexandria database"}, "ground_state": {"method": "r²SCAN", "program": "dft", "energy_above_hull_meV_per_atom": 63, "magnetic_order": "none"}, "notes_on_the_results": {"notes": ["The free electrons' plasma energy is 3.53 eV (4.1 along a, 2.6 along b and 3.7 along c). The plasmon is given for light polarised along a, where the crystal conducts best. That polarisation's ε₁ first rises through zero at 1.10 eV, but with an ε₂ of 34 that is too damped to count as a plasmon. The lowest zero that is sharp, or has little loss, is the plasmon at 21.43 eV.", "For light polarised along a, the ε₂ of the transitions between bands is already over 1 at 0.3 eV, the lowest energy that is looked at, so no onset is given. A clear window, in which it stays under 1 just above the plasmon, is looked for only where the plasmon lies under 5 eV.", "At 633 nm, depending on the polarisation, it reflects 55% along a, 58% along b and 52% along c, a contrast of 6 points.", "The absorption of a small sphere of it in water has no strong, clear peak between 0.5 and 5 eV, but rises to 41 μm² per μm³ by 5 eV. The sphere's plasmon needs ε₁ near −3.5 and a small ε₂.", "From 0.85 eV to 1.32 eV, ε₁ is negative for one polarisation and positive for another, and that is the widest of several such stretches. But to count as hyperbolic it has to be larger in size than ε₂ in both, and no such range is 0.05 eV wide. Within that stretch it comes nearest at 0.94 eV, where ε is −3.8 + 41i along a, 4.7 + 46i along b and −4.6 + 44i along c."]}, "run_times": {"this_property": ["r²SCAN single point with independent-particle optics (8 atoms, 600 k-points, 300-point k-mesh for the optics, 107 bands, k·p interpolation between the k-points): 80 s on 4 vCPUs (AMD EPYC)."]}}